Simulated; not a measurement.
{"formula": "LaGeO3Cl", "space_group": "C2/m", "property": "effective masses", "method": {"name": "r²SCAN without spin–orbit coupling or phonons, as the bare bands' conductivity masses, averaged over each edge's carriers at 300 K", "program": "The DFT code and BoltzTraP2 26.3.1", "known_error": "We have no test on bands as narrow as its holes', whose masses depend strongly on the functional, and whose real carriers often hop as small polarons, while in our tests the electrons' masses of 12 semiconductors were 8% off HSE06's."}, "notes": ["A carrier's mass is the harmonic mean over directions.", "The distance to the next band is the least at one k-point, among the states within 0.1 eV of the edge.", "Values are capped at 50 mₑ. A heavier mass is only rough, and the interpolation's noise can make it far too light.", "Coordinates of k are in the reciprocal axes of the conventional cell.", "The remaining notes are on the crystal's structure and ground state.", "The gap in r²SCAN is typically 20 to 30% too narrow, by our tests."], "structure": {"cell": {"a": 9.488, "b": 4.008, "c": 10.577, "beta": 105.13}, "sites": [["La", "4i", 0.2156, 0, 0.2131], ["Ge", "4i", 0.3725, 0, 0.5487], ["O", "4i", 0.1717, 0, 0.4531], ["O", "4i", 0.3466, 0, 0.7142], ["O", "4i", 0.4259, 0, 0.3895], ["Cl", "4i", 0.1143, 0, 0.9041]], "relaxed_in": "r²SCAN", "starting_structure": "a calculated one, made by putting other elements into a structure from the Materials Project or the Crystallography Open Database and relaxing it with the learned potential PET-OMat"}, "values": {"electron_mass_mₑ": 0.79, "electron_masses_by_direction_mₑ": {"at 9° from a": 0.61, "along b": 0.66, "at 9° from the normal to the ab plane": 1.5}, "electron_density_of_states_mass_mₑ": 0.78, "effective_density_of_conduction_states_at_300_K_per_cm3": 1.7e+19, "conduction_bottom_at": "Γ", "distance_to_the_next_conduction_band_eV": 0.42, "hole_mass_mₑ": 3.4, "hole_masses_by_direction_mₑ": {"along b": 2.2, "along a": 2.5, "normal to the ab plane": "over 50"}, "hole_density_of_states_mass_mₑ": 6.2, "effective_density_of_valence_states_at_300_K_per_cm3": 3.8e+20, "valence_top_at": "near k = (0.01, 0.38, 0.49)", "distance_to_the_next_valence_band_eV": 0.02}, "ground_state": {"method": "r²SCAN", "program": "dft", "energy_above_hull_meV_per_atom": 60, "magnetic_order": "none"}, "notes_on_the_results": {"notes": ["Holes, whose edge lies at a point near k = (0.01, 0.38, 0.49): 2.16 mₑ along b, 2.46 along a and 100 normal to the ab plane, with a harmonic mean of 3.41. Their density-of-states mass, with all bands and valleys, is 6.17 mₑ. At the edge's own wavevector, the next band lies 0.15 eV lower. Among the states within 0.1 eV of the edge, that vertical distance falls to about 0.02 eV."]}, "run_times": {"this_property": ["r²SCAN single point with band energies, 5 runs (12 atoms, 48 k-points): from 7 s (bands at 86 k-points) to 19 s (bands at 320 k-points) on 16 vCPUs (Intel Xeon), summing to 64 s.", "r²SCAN single point with band energies (12 atoms, 48 k-points, bands at 1 k-point): 7 s on 4 vCPUs (Intel Xeon).", "BoltzTraP2, band interpolation and Boltzmann transport (12 atoms, 7 bands, 505 irreducible k-points): 8 s on 4 vCPUs (AMD EPYC).", "Together these used 18 vCPU-minutes."]}}